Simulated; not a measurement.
{"formula": "LiDyO2", "space_group": "Pnma", "property": "lattice thermal conductivity", "of": {"temperature_K": 300}, "method": {"name": "the phonons' Boltzmann equation with three-phonon, four-phonon and isotope scattering, and wave-like tunnelling between branches, on forces from r²SCAN", "program": "Our DFT code, phono3py 4.13 and FourPhonon 1.3, with our own scripts for the force constants", "known_error": "In our test of r²SCAN near 300 K on 44 crystals that are bonded in three dimensions, it lay typically 13% above single crystals' measured values and 50% above polycrystals', and one in ten was off by a factor of 2."}, "notes": ["The crystal is taken as perfectly ordered, and any mixing of its elements on one kind of site, as in a solid solution, would usually lower the conductivity, and greatly if their masses differ widely.", "The conductivity is a mean over directions, for the perfect lattice as it is at 0 K, whether or not that survives to this temperature.", "The force constants were fitted to the forces in 86 randomly displaced supercells, with Born charges found by perturbation theory in our DFT code with r²SCAN.", "The strongest bonds set the cubic forces' share, which says little of a loosely held atom.", "The carriers' medians are weighted by the heat that each mode carries, and that of the free path needn't be the product of the other two. These medians follow whichever modes still carry the heat, so more scattering can raise them.", "Branches are counted from the lowest at each wavevector.", "The phonons' mesh has 585 wavevectors, and a listed mode's share of the heat is that of all its equivalent wavevectors together. The modes nearest Γ also stand for the longer waves that the mesh misses, so their shares, and those of the lowest frequencies, depend on the mesh.", "Tunnelling between branches is in the conductivity, and is left out of the shares of the heat and of the medians.", "The 4f levels of Dy, which scatter phonons and hold heat in a real crystal, are left out.", "Wavevectors q are in the reciprocal axes of the conventional cell.", "Our tests of these vibrations against measurement had no crystal with a partly filled 4f shell in the core.", "The remaining notes are on the crystal's structure and ground state.", "Dy is calculated as trivalent, with its 4f electrons held in the core, so their moment and levels are left out. Its PAW file is pslibrary's, regenerated with an added f projector that was set by agreement with VASP.", "The gap in r²SCAN is usually too narrow, but the 4f levels that are left out, above all Pr's and Tb's, can really lie inside a wide gap, and make the real one narrower still."], "caution": "Some of these results are doubtful; see the notes after them.", "structure": {"cell": {"a": 11.147, "b": 3.366, "c": 5.266}, "sites": [["Li", "4c", 0.0665, 0.25, 0.0962], ["Dy", "4c", 0.3597, 0.25, 0.0457], ["O", "4c", 0.0266, 0.25, 0.7421], ["O", "4c", 0.2049, 0.25, 0.3056]], "relaxed_in": "r²SCAN", "starting_structure": "a calculated one from the Materials Project"}, "values": {"conductivity_W_per_m_K": 6.1, "conductivity_by_axis_W_per_m_K": {"a": 6.5, "b": 7.2, "c": 4.7}, "isotopically_pure_conductivity_W_per_m_K": 6.2, "conductivity_in_100_nm_grains_W_per_m_K": 3.8, "conductivity_by_axis_within_one_100_nm_grain_W_per_m_K": {"a": 3.2, "b": 5.6, "c": 2.7}, "frequency_below_which_heat_is_carried_in_100_nm_grains_cm-1": {"50%": 80, "90%": 194}, "percent_of_heat_by_the_lowest_three_branches_in_100_nm_grains": 44, "lattice_thermal_diffusivity_mm2_per_s": 2.3, "isochoric_heat_capacity_MJ_per_m3_K": 2.64, "heat_carriers": {"median_free_path_nm": 42, "median_speed_km_per_s": 2.9, "median_lifetime_ps": 14, "percent_of_heat_capacity_that_carries_half_the_heat": 0.55}, "frequency_below_which_heat_is_carried_cm-1": {"50%": 53, "90%": 157}, "percent_of_heat_by_frequency_cm-1": {"0 to 50": 44, "50 to 100": 31, "100 to 150": 14, "150 to 200": 5, "200 to 250": 1, "250 to 300": 1, "over 300": 5}, "percent_of_heat_by_branch": {"1": 15, "2": 25, "3": 21, "4": 6, "5": 9, "6": 2, "7 to 48": 21}, "modes_that_carry_the_most_heat": [{"branch": 3, "at": "q = (1/5, 0, 0)", "equivalent_wavevectors": 2, "frequency_cm-1": 35, "speed_km_per_s": 5.8, "lifetime_ps": 110, "percent_of_heat": 6.8}, {"branch": 2, "at": "q = (1/5, 0, 1/9)", "equivalent_wavevectors": 4, "frequency_cm-1": 28, "speed_km_per_s": 2.9, "lifetime_ps": 150, "percent_of_heat": 4.8}, {"branch": 3, "at": "q = (0, 0, 1/9)", "equivalent_wavevectors": 2, "frequency_cm-1": 38, "speed_km_per_s": 5.3, "lifetime_ps": 51, "percent_of_heat": 3.4}, {"branch": 2, "at": "q = (1/5, 1/13, 0)", "equivalent_wavevectors": 4, "frequency_cm-1": 33, "speed_km_per_s": 3.4, "lifetime_ps": 57, "percent_of_heat": 2.8}, {"branch": 1, "at": "q = (1/5, 0, 0)", "equivalent_wavevectors": 2, "frequency_cm-1": 16, "speed_km_per_s": 2.6, "lifetime_ps": 190, "percent_of_heat": 2.4}, {"branch": 3, "at": "q = (1/5, 0, 1/9)", "equivalent_wavevectors": 4, "frequency_cm-1": 53, "speed_km_per_s": 5.3, "lifetime_ps": 20, "percent_of_heat": 2.1}, {"branch": 2, "at": "q = (1/5, 0, 0)", "equivalent_wavevectors": 2, "frequency_cm-1": 21, "speed_km_per_s": 3.4, "lifetime_ps": 93, "percent_of_heat": 2.1}, {"branch": 2, "at": "q = (0, 1/13, 1/9)", "equivalent_wavevectors": 4, "frequency_cm-1": 33, "speed_km_per_s": 3.1, "lifetime_ps": 51, "percent_of_heat": 2.0}], "heat_capacity_weighted_anharmonic_linewidth_percent_of_frequency": 3.8, "cubic_forces_at_classical_thermal_displacements_percent_of_harmonic": 17, "four_phonon_percent_of_heat_carrying_phonons_scattering": 9, "tunnelling_percent_of_conductivity": 7}, "ground_state": {"method": "r²SCAN", "program": "our DFT code", "energy_above_hull_meV_per_atom": 0, "magnetic_order_without_4f_moments": "none"}, "notes_on_the_results": {"notes": ["The conductivity would be 10% higher without four-phonon scattering, and unchanged in the relaxation-time approximation.", "Our own correction for the longest sound waves, which phono3py's mesh samples poorly, gives 14% of the conductivity.", "The grains' walls are taken to scatter every phonon. The conductivity in grains includes 0.41 W/(m K) of tunnelling, which was calculated again with the walls' scattering added to the modes' widths. The values by axis within one grain include tunnelling.", "Tunnelling isn't calculated again for the mean values without four-phonon scattering and with one isotope of each element, but is held at 0.41 W/(m K).", "By the fitted force constants, the lowest optical mode at Γ is 57 cm⁻¹, moving the atoms mostly along b, with 83% of its kinetic energy on Dy and 11% on O; and the lowest mode of the waves that double the cell, at q = (1/2, 0, 0), is 38 cm⁻¹, moving the atoms mostly along b, with 82% of its kinetic energy on Dy and 14% on O. Under 40 cm⁻¹ the fit can be off by tens of cm⁻¹, and can hide a weak instability. A mode can be low because its atoms are heavy, so these shares needn't show which atom is held most loosely.", "A separate calculation of its harmonic spectrum, by frozen waves, found no imaginary mode at its own wavevectors.", "The remaining notes are on the crystal's structure and ground state.", "Learned potentials relaxed some other structures of this formula and put them higher, and DFT didn't calculate them, so one may still be lower."]}, "run_times": {"this_property": ["Drawing of randomly displaced supercells: 1 s on 4 vCPUs (Intel Xeon).", "Our DFT code, r²SCAN single point, 64 runs: from 8 s (80 atoms, 4 k-points) to 21 s (80 atoms, 8 k-points) on 16 vCPUs (AMD EPYC), summing to 13 min.", "Our DFT code, r²SCAN single point, 26 runs: from 14 s to 25 s (both of those: 48 atoms, 2×2×2 k-mesh) on 4 vCPUs (AMD EPYC), summing to 8.9 min.", "Our DFT code, r²SCAN DFPT permittivity and Born charges with their ground state (16 atoms, 48 k-points, 192-point k-mesh for the field's response in a reduced basis, 448-point k-mesh for the sum of the electric susceptibility): 67 s on 16 vCPUs (AMD EPYC).", "phono3py and FourPhonon, phonon Boltzmann transport with three-phonon scattering and randomly sampled four-phonon processes, after a fit of force constants to given forces (16 atoms, 585 three-phonon q-points): 4.7 min on 16 vCPUs (AMD EPYC).", "Together these used 5.6 vCPU-hours."]}}